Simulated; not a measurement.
{"property": "capture of carriers at a defect's level", "host": "wurtzite AlN", "formula": "AlN", "space_group": "P6_3mc", "defect": "Y on a site of Al next to an interstitial N", "symbol": "Y_Al–N_i", "level": "(-2/-3)", "method": "Every value is calculated by DFT, and not measured, in our plane-wave PAW DFT code. Each is under its method's name: the screened hybrid HSE06; DD-r²SCAN, which is r²SCAN with a share of 1/ε∞ = 0.236 of unscreened exact exchange; the middle-range hybrid HISS; or plain r²SCAN, whose gap is too narrow. The cell has 160 sites, on r²SCAN's lattice, with one mean-value k-point and smooth cutoffs centred on 480 eV (HSE06 and HISS) and 510 eV (DD-r²SCAN and r²SCAN). Each charge's start came from a search of many sites, shapes and spins in r²SCAN and HSE06, on an earlier build. HSE06 relaxed those starts. To find two states that a downhill path joins, one charge's structure is then given the other charge and relaxed. Each method relaxed both states at those spins, and followed each along the line through the minima, with closed shells kept unpolarised. Lower electronic states were searched for at both minima's structures, and not at the other points. The points take a looser SCF tolerance than the default, which moved a test's energy by under 0.2 meV. Where the carrier leaves its orbital on the defect, the difference of the two curves is extended as a straight line. Levels have Kumagai and Oba's correction (Phys. Rev. B 89, 195205), and count from that method's own band edges. The ions beyond the cell are added, as a second vibration that a point charge displaces, to the relaxation energies, Huang–Rhys factors, light, barriers and cross-sections. Cross-sections follow Alkauskas, Yan and Van de Walle (Phys. Rev. B 90, 075202), on each method's anharmonic curves. All take HSE06's electron–phonon coupling with the bands within 26 meV of the edge, uncorrected for the cell's charge, and a point charge's Sommerfeld factor at HSE06's harmonic mean mass. That analysis is by our own code. There is no spin–orbit coupling, dispersion term, vibrational entropy or narrowing of the gap by vibrations.", "lab_check": {"result": "This kind missed most of the marks that were set before it was compared with measurements. Only its levels passed. The figures are HSE06's, mostly for Si, Ge and GaN, and no gate oxide or silicon nitride was checked.", "levels": "Passed in HSE06 and DD-r²SCAN, and missed in the other two. 55 of 57 were found, and missed by 0.13 eV on average (10% of the gap), and by up to 0.67. DD-r²SCAN's missed by 0.13, HISS's by 0.18 and r²SCAN's by 0.28. Differences within a host missed by 0.14 eV, which is 90% of their mean size, though those over 0.2 eV had the right sign in 93% of pairs. The only three in oxides (Ga₂O₃ and ZnO) were all about 0.4 eV too shallow (34 to 71% of their depth). HSE06's gaps of GaN and AlN are 8% too narrow, and the other hybrids' 5 to 16% too wide. Oxides' gaps may be further off.", "relaxation_energies": "Missed. 20 were too large by 0.17 eV on average (53% of the measured mean), as an offset and not a factor, and the other hybrids' were larger still. In GaN about 0.07 eV of that comes from how the measured ones are defined. Changes within a host were good to 28%, and those over 0.1 eV had the right sign in 96% of pairs. Ten phonon energies were 37% too low, largely as they leave out the ions beyond the cell.", "light": "Missed. All 16 energies were too low, by 0.45 eV on average (17%; DD-r²SCAN's missed by 12% and HISS's by 11%) and by up to 1.3 in ZnO, though changes over 0.2 eV within a host all had the right sign. Ten widths in GaN were within 11% on average, but their order was unreliable.", "cross_sections": "Missed badly. 30 of 44 got a value. The 16 that release under three times their relaxation energy were off by a median factor of 10, and by up to 10⁵. The other 14 were off by a median factor of about 6,000, and by up to 10¹⁰ or more, nearly all too low, as were all 7 at attractive centres.", "barriers": "Missed. The cross-sections' own had a value for only 11, which missed by 0.02 eV on average, or as much as their size. Of the 16 classical barriers on the curves, 8 were under 0.1 eV, and the rest were 0.12 to 2.3 eV. So a high barrier or a small cross-section here doesn't show that the real capture is slow."}, "known_error": "A random sample, of 69 levels of 25 defects, was repeated in HSE06 in a cell about twice as large, at one k-point. In gaps over 2 eV the levels moved by 0.3% of the gap on average, the relaxation energies by 1.5% of their mean and the barriers by 5% of theirs. In narrower gaps those were 1.3%, 7% and 27%, the last mostly in a few cases. Cross-sections typically moved under twofold, but at worst by over 10⁵ (in Ge). By the later, fuller set of those repeats, about one in nine distances between the minima, and one in seven Huang–Rhys factors, moved by 10% or more. Searching 26 crossings in all coordinates changed their barriers by about 20% of their mean, and lowered 5 by over 0.1 eV. In a small cell, VASP's HSE06 repeated 172 sums of the two relaxation energies to 0.3% of their mean in the wider gaps, and to 0.5% in the narrower. In one more it ended in another electronic state, and was 55% higher. A barrier that rests on an extended curve is rough. Searching 61 defects again, with three times the random moves, found a lower state at 7 of their 183 stable charges (4%).", "definitions": "Q is the mass-weighted distance along the straight line from the higher charge's minimum (x = 0) to the lower's (x = 1). A charge's relaxation energy is its energy at the other's structure above its own minimum. Its phonon energy is from the cell's curvature along Q about that minimum, and its Huang–Rhys factor counts the phonons in its relaxation. A barrier on the curves is the least classical energy at which the two states meet, with the carrier at its band's edge. Tunnelling or a crossing off the line can make a real activation energy far lower, and a repulsive centre's field adds to it. Marcus's is (released − λ)²/4λ, for the mean relaxation energy λ, where the two are within twofold. A capture is inverted if it releases more than the final charge's relaxation energy. Light's energies are vertical ones, between the level and that band's edge. They're given where they lie in the gap and both charges keep the carrier on the defect, and don't show that it glows. A width is at half height, for a Gaussian. It takes one vibration along the line for all those in the cell, and so is narrower than they would give wherever soft and stiff ones both take part. A cross-section is for direct capture by many phonons alone, into one final structure, and is the coefficient over √(3kT/m), with the density-of-states mass. It leaves out capture through excited or hydrogen-like states, other vibrations, Auger capture and light, so a real one can be far larger. The carrier is taken to be in its band, though many oxides trap holes by themselves. A host's atom between the sites, with an empty site beside it, has sometimes just swung aside by about 1 Å, with its bonds whole. A small v is a vacancy.", "notes_with_values_in_HSE06_unless_they_name_another_method": ["Some of these results are doubtful; see the notes after them."], "band_gap_eV": {"HSE06": 5.59, "DD-r²SCAN": 6.65, "HISS": 6.62, "r²SCAN": 4.91}, "level_above_valence_band_eV": {"HSE06": 4.29, "DD-r²SCAN": 4.86, "HISS": 4.76, "r²SCAN": 3.83}, "distance_between_the_minima_u½Å": {"HSE06": 2.0, "DD-r²SCAN": 2.07, "HISS": 2.09, "r²SCAN": 2.01}, "longest_move_of_an_atom_Å": {"HSE06": 0.31, "DD-r²SCAN": 0.32, "HISS": 0.32, "r²SCAN": 0.31}, "part_of_each_relaxation_energy_from_ions_beyond_the_cell_eV": 0.2, "states": [{"charge": -2, "net_spin_μB": 1, "structure_in_HSE06": "One N lies between the sites, with 3 Al at 1.78 to 1.96 Å, 1 N at 2.08 Å and 1 Y at 2.34 Å. One Y lies on a 4-fold site of Al, with 5 N at 2.18 to 2.34 Å. Those two atoms are 2.34 Å apart. Of the host's other atoms, these have drawn together: Al–N from 3.08 to 1.99 Å. Of the host's other atoms, these have drawn apart: Al–N from 1.90 to 3.10 Å.", "relaxation_energy_eV": {"HSE06": 1.35, "DD-r²SCAN": 1.44, "HISS": 1.5, "r²SCAN": 1.27}, "phonon_energy_meV": {"HSE06": 51, "DD-r²SCAN": 52, "HISS": 52, "r²SCAN": 50}, "Huang_Rhys_factor": {"HSE06": 24.0, "DD-r²SCAN": 26.0, "HISS": 27.0, "r²SCAN": 23.0}}, {"charge": -3, "net_spin_μB": 0, "structure_in_HSE06": "One N lies between the sites, with 4 Al at 1.73 to 1.89 Å. One N lies between the sites, with 4 Al at 1.78 to 2.07 Å and 1 Y at 2.22 Å. One Y lies on a 4-fold site of Al, with 5 N at 2.19 to 2.26 Å. A 4-fold site of N is empty, 1.00 Å from the N, 1.54 Å from the N and 3.47 Å from the Y.", "relaxation_energy_eV": {"HSE06": 1.57, "DD-r²SCAN": 1.66, "HISS": 1.72, "r²SCAN": 1.49}, "phonon_energy_meV": {"HSE06": 58, "DD-r²SCAN": 58, "HISS": 58, "r²SCAN": 57}, "Huang_Rhys_factor": {"HSE06": 25.0, "DD-r²SCAN": 27.0, "HISS": 28.0, "r²SCAN": 25.0}}], "electron_capture": {"reaction": "Y_Al–N_i(-2) + e⁻ → Y_Al–N_i(-3)", "centre": "repulsive", "energy_released_eV": {"HSE06": 1.3, "DD-r²SCAN": 1.79, "HISS": 1.86, "r²SCAN": 1.08}, "barrier_on_the_curves_eV": {"HSE06": 0.01, "DD-r²SCAN": 0.0, "HISS": 0.0, "r²SCAN": 0.03}, "Marcus's_barrier_eV": {"HSE06": 0.0, "DD-r²SCAN": 0.01, "HISS": 0.01, "r²SCAN": 0.02}, "emitted_light_eV": {"DD-r²SCAN": 0.13, "HISS": 0.14}, "absorbed_light_that_frees_the_carrier_eV": {"HSE06": 2.65, "DD-r²SCAN": 3.23, "HISS": 3.36, "r²SCAN": 2.35}, "direct_multiphonon_cross_section_at_300_K_cm²": {"HSE06": 9e-20, "DD-r²SCAN": 1.4e-19, "HISS": 1.3e-19, "r²SCAN": 5.2e-20}, "its_range_among_the_hybrids_in_decades": 0.2, "in_HSE06": {"coupling_eV_per_u½Å": 0.018, "coupling_taken_at": "Y_Al–N_i(-3)", "Sommerfeld_factor_at_300_K": 0.00012, "coefficient_at_300_K_cm³_per_s": 1.9e-12, "cross_section_cm²": {"150 K": 6.3e-21, "450 K": 2.9e-19}, "its_activation_energy_near_300_K_eV": 0.08}}, "hole_capture": {"reaction": "Y_Al–N_i(-3) + h⁺ → Y_Al–N_i(-2)", "centre": "attractive", "energy_released_eV": {"HSE06": 4.29, "DD-r²SCAN": 4.86, "HISS": 4.76, "r²SCAN": 3.83}, "barrier_rests_on_an_extended_curve_in": "DD-r²SCAN", "barrier_on_the_curves_eV": {"HSE06": "not found, as too few points count", "DD-r²SCAN": "over 2.5", "HISS": "not found, as too few points count", "r²SCAN": "not found, as too few points count"}, "Marcus's_barrier_eV": {"HSE06": 1.38, "DD-r²SCAN": 1.76, "HISS": 1.54, "r²SCAN": 1.08}, "emitted_light_eV": {"HSE06": 2.94, "DD-r²SCAN": 3.42, "HISS": 3.26, "r²SCAN": 2.55}, "its_width_at_0_K_eV": {"HSE06": 0.62, "DD-r²SCAN": 0.63, "HISS": 0.65, "r²SCAN": 0.59}, "absorbed_light_that_frees_the_carrier_eV": {"DD-r²SCAN": 6.52, "HISS": 6.48}, "doubts_on_the_cross_section": "An attractive centre often captures much faster through its hydrogen-like states.", "direct_multiphonon_cross_section_at_300_K_cm²": {"DD-r²SCAN": "under 1e-24"}, "in_HSE06": {"coupling_eV_per_u½Å": 0.051, "coupling_taken_at": "Y_Al–N_i(-2)", "Sommerfeld_factor_at_300_K": 47.0}}, "agreement_between_methods": {"the_level_lies": {"in the gap's upper half": "HSE06, DD-r²SCAN, HISS and r²SCAN"}, "the_electron's_capture_is": {"not inverted": "HSE06 and r²SCAN", "inverted": "DD-r²SCAN and HISS"}, "the_hole's_capture_is": {"inverted": "HSE06, DD-r²SCAN, HISS and r²SCAN"}, "range_of_λ_among_the_hybrids_as_percent_of_its_mean": 10}, "atoms_in_HSE06": {"orbital_that_takes_the_carrier": "By Löwdin's projections at x = 0.5 and one k-point, which can make like atoms differ, it has 40% on N2 (mostly p), 32% on N1 (mostly p) and 7% on N9 (mostly p), and 2% on the half of the atoms that is furthest from the defect.", "bonds_and_near_distances_that_change_most_Å_from_-2_to_-3": ["Al4–N1 2.555 → 2.073", "N1–N2 2.08 → 2.37", "Al4–N8 1.931 → 2.070", "N1–Y1 2.337 → 2.217", "Al2–N1 1.947 → 2.050", "Al5–N2 1.988 → 1.895", "Al2–N7 1.946 → 2.016"], "columns": "atom | place at x = 0, in Å from the defect's middle | move to x = 1, in Å | moments at x = 0 and 1, in μB | Bader charges likewise", "nearest_atoms": ["N1 | 0.29 0.99 0.55 | -0.26 -0.03 -0.16 | 0.33 0.00 | -2.02 -2.35", "Y1 | -0.29 -0.99 -0.55 | -0.01 -0.02 -0.02 | 0.04 0.00 | 2.00 1.99", "Al1 | 1.11 1.57 -0.92 | -0.05 -0.01 0.00 | 0.02 0.00 | 2.48 2.47", "Al2 | 1.08 -0.14 1.92 | -0.06 0.07 -0.06 | 0.02 0.00 | 2.50 2.49", "Al3 | -0.37 2.34 1.81 | 0.03 -0.04 -0.03 | 0.02 0.00 | 2.50 2.50", "N2 | 1.38 1.71 2.16 | -0.02 0.00 0.05 | 0.39 0.00 | -2.08 -2.46", "N3 | -2.12 -0.11 -1.32 | -0.02 -0.02 -0.02 | 0.01 0.00 | -2.36 -2.36", "N4 | 1.46 -0.14 -1.55 | 0.02 0.00 -0.01 | 0.00 0.00 | -2.36 -2.37", "N5 | -0.49 -1.24 1.66 | -0.01 -0.01 0.00 | 0.00 0.00 | -2.37 -2.37", "N6 | -0.38 -3.11 -1.30 | 0.00 -0.04 -0.01 | 0.01 0.00 | -2.39 -2.40", "Al4 | -1.91 1.61 -0.60 | 0.16 -0.07 0.08 | 0.02 0.00 | 2.48 2.49", "N7 | 1.15 -0.30 3.85 | 0.00 0.00 0.00 | 0.00 0.00 | -2.48 -2.47", "Al5 | 1.18 1.60 4.14 | 0.03 0.02 -0.04 | 0.03 0.00 | 2.50 2.50", "N8 | -3.51 2.49 -1.24 | 0.04 -0.02 0.03 | 0.00 0.00 | -2.48 -2.47", "N9 | 2.87 2.57 3.90 | 0.05 0.03 0.05 | 0.06 0.00 | -2.45 -2.48"]}, "curves_in_HSE06": {"columns": "x | Q in u½Å | the cell's energy in eV above its own minimum, of Y_Al–N_i(-2) | of Y_Al–N_i(-3). Brackets mark a point that the curve leaves out, as one charge's electrons are changing their state there or before it, and a dash one that wasn't obtained.", "points": ["-1.40 | -2.80 | 2.154 | –", "-1.02 | -2.03 | 1.390 | (4.519)", "-0.68 | -1.35 | 0.609 | (3.573)", "-0.34 | -0.68 | 0.150 | 2.399", "0.00 | 0.00 | 0.000 | 1.368", "0.25 | 0.50 | 0.076 | 0.785", "0.50 | 1.00 | 0.297 | 0.359", "0.75 | 1.50 | 0.655 | 0.093", "1.00 | 2.00 | 1.150 | 0.000", "1.31 | 2.62 | 1.962 | 0.166", "1.58 | 3.15 | (2.822) | 0.643", "1.82 | 3.63 | – | 1.457", "2.04 | 4.07 | – | 2.672"]}, "host_crystal": {"primitive_cell_Å": ["3.1071 0.0000 0.0000", "-1.5536 2.6908 0.0000", "0.0000 0.0000 4.9789"], "supercell_matrix": [[-4, 0, 0], [1, -2, 2], [2, 5, 0]], "nearest_image_Å": 12.4, "means_over_directions_in_r²SCAN": {"optical_permittivity": 4.24, "static_permittivity": 8.23, "mean_longitudinal_optical_phonon_meV": 113}, "masses_of_one_band_and_valley_in_HSE06": {"electron": {"density_of_states": 0.3, "harmonic_mean": 0.3}, "hole": {"density_of_states": 1.6, "harmonic_mean": 0.64}}}, "notes_on_the_results": {"notes_with_values_in_HSE06_unless_they_name_another_method": ["Y_Al–N_i(-2) is never the lowest charge (a negative U), by at least 0.66 eV: -1 and -3 are equal at 4.81 eV from the valence band's edge.", "This Y_Al–N_i(-3) lies 0.15 eV above the lowest that was found at that charge, and so is metastable. The level between the two charges' lowest states is at 4.14 eV from the valence band's edge."]}, "run_times": ["HSE06 relaxation and search for lower electronic states in our DFT code, 4 runs (161 atoms): 16 to 28 s each on one H100.", "HSE06 in our DFT code: both charges' relaxations, the points of both curves, and the searches for lower electronic states (161 atoms): 114 s on one H100.", "HSE06 relaxation of the perfect supercell, and band edges in the primitive cell, in our DFT code (160 atoms): 16 s on one H200.", "HSE06 electron–phonon couplings with the band edges in our DFT code (161 atoms): 81 s on one H100.", "DD-r²SCAN in our DFT code: both charges' relaxations, the points of both curves, and the searches for lower electronic states (161 atoms): 132 s on one H100.", "DD-r²SCAN relaxation of the perfect supercell, and band edges in the primitive cell, in our DFT code (160 atoms): 17 s on one H200.", "HISS in our DFT code: both charges' relaxations, the points of both curves, and the searches for lower electronic states (161 atoms): 202 s on one H100.", "HISS relaxation of the perfect supercell, and band edges in the primitive cell, in our DFT code (160 atoms): 34 s on one H200.", "r²SCAN in our DFT code: both charges' relaxations, the points of both curves, and the searches for lower electronic states (161 atoms): 432 s on 32 vCPUs (Intel Xeon 6975P-C).", "r²SCAN relaxation of the perfect supercell, and band edges in the primitive cell, in our DFT code (160 atoms): 12 s on one H200."]}